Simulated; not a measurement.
{"formula": "LiBiMnF6", "space_group": "P-31c", "property": "magnetocrystalline anisotropy and orbital moments", "method": {"name": "r²SCAN with spin–orbit coupling, in the projected form, by second variation", "program": "dft", "known_error": "On insulators with first-row d³ or high-spin d⁵ ions in our tests, it missed the measured anisotropy by up to 0.35 meV per magnetic atom. On eight of those in the DFT code, second variation missed by up to 0.13 meV, which was half of that crystal's measured value, and gave the wrong sign for one with a tiny anisotropy. r²SCAN has no unique form for spins that can tilt. On 60 random magnets with small cells, in the DFT code but with older PAW data and coarser k-meshes, the spin–orbit part in its multicollinear form, which we trust less, differed from the projected form's by a median of 21%, and had the other sign for 6. In the projected form, second variation came within 10% of self-consistent runs for 56 of the 58 of those that had both."}, "notes": ["These values belong to the calculated collinear order, which may well not be the real one, and another order would have others.", "Spin–orbit coupling is added to the collinear state by second variation. In r²SCAN the spin moments within atomic spheres are Mn ±4.23 μB. This calculation leaves out the U, so its moments and gap differ from the ground state's. Without spin–orbit coupling, and on a rough k-mesh, the gap is about 3.2 eV.", "With so heavy an element, second variation can be a third off a self-consistent result.", "The anisotropy is for 0 K, and includes the dipolar energy. We haven't tested the orbital moments against measurements.", "The remaining notes are on the crystal's structure and ground state.", "In our tests on five chlorides and bromides, the gap in r²SCAN with a U was up to 1.5 eV too narrow. We have tested no fluoride, whose gap may be several eV too narrow.", "With spin–orbit coupling a gap in r²SCAN+U is usually too narrow, so it needn't be nearer the real one than the gap without.", "r²SCAN+U can choose the wrong magnetic order, or give one to a crystal that really has none."], "caution": "Some of these results are doubtful; see the notes after them.", "structure": {"cell": {"a": 5.292, "c": 9.973}, "sites": [["Li", "2c", "1/3", "2/3", 0.25], ["Bi", "2b", 0, 0, 0], ["Mn", "2d", "2/3", "1/3", 0.25], ["F", "12i", 0.011, 0.3532, 0.1358]], "relaxed_in": "r²SCAN+U (U = 1.7 eV on Mn)", "starting_structure": "a calculated one from the Alexandria database"}, "values": {"anisotropy_constant_MJ_per_m3": -0.27, "anisotropy_energy_meV_per_magnetic_atom": -0.21, "easy_plane_at_right_angles_to": "c", "direction_is_clear_of_the_known_error": false, "orbital_moments_μB": {"spins along c": {"Mn": 0.004}, "spins along [1 −1 0]": {"Mn": 0.003}}}, "ground_state": {"method": "r²SCAN+U", "program": "dft", "energy_above_hull_meV_per_atom": 33, "magnetic_order": "antiferromagnetic", "kind_of_order_is_decided_in_this_method": false}, "notes_on_the_results": {"notes": ["In the calculated order, spins are parallel out to 5.29 Å, and opposed in all of the Mn–Mn pairs at 5.85 Å and in all at 7.89 Å. The real crystal's pattern can be another.", "The spins come out lying in the plane at right angles to c. Along c they cost 0.206 meV per magnetic atom more, so K = −0.273 MJ/m³, to within about 0.005 from the k-points and their smearing. In our tests on insulators semilocal functionals have missed by as much as this K, so which direction is easiest is in some doubt.", "In meV per magnetic atom, the energy along [1 −1 0] less that along c is made of −0.132 from spin–orbit coupling in second variation and −0.074 from the dipolar fields between the atoms (without a sample's shape). Half the change in each element's spin–orbit energy is Li +0.000, Bi −0.131, Mn −0.031, F +0.001. That splits what two elements cause together equally between them, and would add up to the first part if second order were exact.", "Orbital moments are means over a site's atoms, projected on orthogonalised (Löwdin) atomic orbitals, in second variation, and positive where parallel to the atom's spin.", "The dipolar part is summed over the spin density of the run without spin–orbit coupling. It leaves out each atom's field on itself, taking an atom to be all the points that lie nearest to it. With touching spheres as the atoms, it would be −0.069 meV per magnetic atom, in place of −0.074.", "In its projected form, r²SCAN sees the spin density only along the direction that is being tested, so a tilt of the spins away from that direction has no exchange field.", "The finest k-mesh has 384 points, with a smearing of 0.05 eV. The directions are compared by their free energies at that smearing. The PAW data and the cutoff, of 627 eV, are the defaults of the DFT code.", "The remaining notes are on the crystal's structure and ground state.", "The magnetic order is undecided, since the lowest states are too close to rank with confidence.", "The gap depends on the order: in r²SCAN+U and on the same k-points, another state, with a net moment of 5.0 μB per formula unit, has a gap that is 0.25 eV narrower."]}, "run_times": {"this_property": ["r²SCAN single point (18 atoms, 48 k-points, spin-polarised): 36 s on 4 vCPUs (Intel Xeon).", "NumPy and SciPy, dipolar sum over the spin density: 28 s on 4 vCPUs (Intel Xeon).", "r²SCAN single point with force-theorem magnetic anisotropy, continued from the converged state (18 atoms, 48 k-points, 384-point k-mesh for the non-self-consistent bands, spin-polarised): 6.1 min on 4 vCPUs (Intel Xeon).", "Together these used 29 vCPU-minutes."]}}